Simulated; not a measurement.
{"formula": "LaY5Au4", "space_group": "P4/mmm", "property": "electric field gradients and quadrupole couplings", "method": {"name": "r²SCAN", "program": "dft", "known_error": "These runs use's own PAW data, which differ from the ground state's."}, "notes": ["The gradients are for atoms at rest. Vzz is the tensor's principal value of largest size. A coupling is the size of eQVzz/h, for the isotope's tabulated quadrupole moment Q (Stone, IAEA, INDC(NDS)-0833, 2021). A site's number counts its element's sites in the structure's order.", "Spin–orbit coupling is left out, which can move the gradients at and beside Au. In our tests it moved some heavy elements' by next to nothing, and Bi's in Bi₂Se₃ by over half."], "caution": "Some of these results are doubtful; see the notes after them.", "structure": {"cell": {"a": 3.589, "c": 19.916}, "sites": [["La", "1a", 0, 0, 0], ["Y", "1d", 0.5, 0.5, 0.5], ["Y", "2h", 0.5, 0.5, 0.1427], ["Y", "2h", 0.5, 0.5, 0.3203], ["Au", "2g", 0, 0, 0.227], ["Au", "2g", 0, 0, 0.4103]], "relaxed_in": "r²SCAN", "starting_structure": "a calculated one from the Alexandria database"}, "values": {"sites": {"La": {"Vzz_1e21_V_per_m2": -11.1, "asymmetry": 0.0, "isotope": "139La", "quadrupole_coupling_size_MHz": 55.1, "highest_NQR_line_MHz": 11.8}, "Y1": {"Vzz_1e21_V_per_m2": 0.34, "asymmetry": 0.0}, "Y2": {"Vzz_1e21_V_per_m2": -0.34, "asymmetry": 0.0}, "Y3": {"Vzz_1e21_V_per_m2": -0.37, "asymmetry": 0.0}, "Au1": {"Vzz_1e21_V_per_m2": -2.53, "asymmetry": 0.0, "Vzz_axis": "along c", "isotope": "197Au", "quadrupole_coupling_size_MHz": 33.4, "highest_NQR_line_MHz": 16.7}, "Au2": {"Vzz_1e21_V_per_m2": -0.66, "asymmetry": 0.0, "Vzz_axis": "along c", "isotope": "197Au", "quadrupole_coupling_size_MHz": 8.77, "highest_NQR_line_MHz": 4.38}}}, "ground_state": {"method": "r²SCAN", "program": "dft", "energy_above_hull_meV_per_atom": 72, "magnetic_order": "none"}, "notes_on_the_results": {"notes": ["At Au2, a coarser mesh of k-points changes the gradient by 12%.", "By Löwdin's projections in the DFT code, Au1's d orbitals hold 9.59 electrons, and dxy + dx²−y² − (dxz + dyz)/2 − dz² is 0.00, with z along the axis of Vzz; Au2's d orbitals hold 9.60 electrons, and dxy + dx²−y² − (dxz + dyz)/2 − dz² is 0.00, with z along the axis of Vzz. These counts move charge from anions to cations, so they compare only between sites with like neighbours, and to about 0.03 electron. A positive imbalance makes Vzz more positive, but uneven p orbitals, which aren't counted, often outweigh it.", "The gradient at Au1 and Au2 is less sure than the known error says. Those of linear gold(I) were 11 to 38% too small, and those of square-planar gold(III) up to 1.9 mm/s off, most of all where the measured one is near zero.", "At La, Y1, Y2 and Y3, a coarser mesh of k-points may change the gradient by up to a quarter, or by 0.04 × 10²¹ V/m² where it is small."]}, "run_times": {"this_property": ["r²SCAN single point with electric field gradients (10 atoms, 1,536 k-points): 40 s on 4 vCPUs (AMD EPYC).", "r²SCAN single point with electric field gradients on a coarser k-mesh as a check (10 atoms, 784 k-points): 91 s on 4 vCPUs (Intel Xeon).", "r²SCAN single point (10 atoms, 392 k-points): 31 s on 4 vCPUs (AMD EPYC).", "Together these used 11 vCPU-minutes."]}}